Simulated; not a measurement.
{"material": "amorphous SiO₂/largely crystalline HfO₂ with an oxide layer of Sr, at 3.6×10¹⁴ cations/cm²", "family": "thinner and thicker dipole layers between amorphous silica and largely crystalline hafnia", "design": {"dopant": "Sr", "codopant": null, "share": 50, "cations": 4}, "added_cations_1e14_per_cm2": {"Sr": 3.63}, "method": "Learned potentials made this structure. NEP89 quenched the two films, and PET-MAD relaxed them, and then, with every mass set to 25 u, melted the middle of the stack at 5000 K, held it at 3200 K for 4.5 ps, cooled it to 1400 K in 9 ps and then to 100 K, and relaxed it. r²SCAN at 500 eV (PAW, Γ point, dipole correction) then relaxed it for up to 12 steps, towards 0.12 eV/Å. Atoms tagged 0 stayed where the potentials put them, and those tagged 2 moved as one body. The undoped stacks' and crystalline oxides' values were calculated beforehand in the DFT code, with the same PAW files. A threshold shift is the vacuum step of a blank, which is the same stack with a layer of HfO₂, less this stack's. The blank's layer has as many cations as this one. What HSE06 adds to the blank is taken from a blank with eight. No cell was tested for whether bonds still join the silica to the hafnia.", "check_against_measurements": "At this dose the method failed its check. With La, Al and Y, mean shifts from the blank were 0.165 V off, where predicting no shift gives 0.166, though the three came out in the measured order. From the stack with no layer, which wasn't the check's zero, they were 0.05 V off. The measured values were interpolated or scaled from other doses, and the other elements and quantities are unchecked at this one. Measured with Sr alone, in other stacks: the most negative of five caps of unknown dose (Kirsch et al., Applied Physics Letters, 2008), whose shifts were 0.25 to 0.6 V in size (Sivasubramani et al., VLSI Symposium 2007).", "limits": "There is no silicon channel, gate metal or fixed charge, and the layer was put at the interface by hand. The potentials have no explicit long-range electrostatics. PET-MAD's energies favour large dipoles more than r²SCAN's do, so it probably exaggerates differences between layers. The slab's free faces can set its gap. The melt's height is fixed by an assumed volume for each oxide, which the added thickness mostly repeats.", "note": "This is one small glass. Its step scatters from glass to glass by 0.6 to 1.2 V, depending on the layer, so only the mean of many is a prediction. A state's shares are as the DFT code divides it among the atoms, and another division would give other shares.", "zero_of_the_shifts": "The blank only adds HfO₂ to HfO₂, which should shift nothing, yet its vacuum step lies 0.21 ± 0.05 V from that of the stack with no layer, for an unknown cause. So the zero of these shifts is unsure by about that much, and those from the blank were mostly more negative than the measured ones.", "threshold_shift_of_all_cells_V": {"mean": -0.639, "standard_error": 0.076, "cells": 128, "mean_from_the_stack_with_no_layer": -0.425}, "r2SCAN": {"vacuum_step_hafnia_less_silica_eV": -0.639, "slab_gap_eV": 4.389, "highest_filled_state_shares": {"O": 0.94, "Si": 0.04, "Hf": 0.01, "Sr": 0.01}, "lowest_empty_state_shares": {"O": 0.41, "Si": 0.01, "Hf": 0.58, "Sr": 0.0}, "threshold_shift_V": -1.246, "largest_force_left_eV_per_angstrom": 0.057, "dopants": {"Sr": {"effective_coordination_number": 5.36, "oxygen_bond_angstrom": 2.566, "share_of_its_oxygens_on_Si": 0.74, "share_of_its_oxygens_on_Hf": 0.48}}, "Si_O_Si_bridges": 43, "oxygens_on_one_Si": 10, "O_O_bonds": 0}, "structure_from_the_learned_potentials": {"cell_angstrom": [10.5, 10.5, 29.0], "elements": "O O Si O Si Si Si O O O O Si O O O O O O O Si O Si O Si O Si Si O O Si O Si O O O O O Si O O Si O Si Si O O Si O O O O Si Si O O O Si O Si O O O O O O O O Si O Si Si O Hf O O Hf O Hf O O Hf O Hf O O O O O Hf Hf O O Hf O O O O Hf O O Hf O O O O O O O Hf Hf O O O O Hf O Hf O Hf Hf O O Hf Hf Hf O O Hf O O Hf O Hf O O O O Hf O Hf O O O O Sr O Sr O O O Sr Sr", "tags": "01110001101101101001010101101101101111000100010111111011000110001001110122111111122221211221121121211211112212212122222112221121222221112211212111111111", "positions_angstrom": [[1.367, 3.552, 9.467], [0.442, 5.086, 11.475], [7.015, 4.673, 9.926], [4.784, 6.251, 15.79], [2.68, 0.043, 7.672], [1.785, 3.06, 7.971], [7.221, 2.867, 6.356], [4.57, 9.83, 13.497], [8.814, 9.294, 11.484], [1.906, 1.447, 7.904], [6.295, 8.904, 11.735], [4.818, 8.673, 12.389], [5.672, 4.278, 9.059], [9.113, 0.041, 15.976], [4.721, 4.711, 13.192], [3.459, 10.0, 9.018], [6.249, 8.374, 14.976], [0.466, 3.497, 7.046], [2.461, 7.602, 8.998], [0.108, 1.415, 12.625], [6.526, 1.433, 5.955], [0.708, 6.266, 12.574], [8.234, 2.994, 7.708], [7.363, 9.901, 11.026], [9.153, 5.465, 6.978], [5.609, 6.9, 14.591], [7.69, 2.375, 11.766], [6.089, 9.77, 7.189], [7.02, 0.951, 11.374], [5.708, 10.005, 14.724], [8.081, 5.749, 9.296], [10.443, 9.16, 11.281], [2.53, 3.615, 14.012], [5.876, 3.805, 6.569], [0.245, 1.186, 14.222], [0.5, 10.474, 12.008], [6.491, 5.388, 11.302], [1.408, 3.823, 11.041], [10.291, 7.312, 8.291], [7.688, 7.738, 7.766], [4.943, 3.433, 7.88], [9.08, 1.935, 12.442], [8.811, 6.591, 8.099], [9.366, 3.856, 6.826], [3.839, 0.305, 6.524], [3.768, 8.509, 11.169], [5.399, 0.698, 6.921], [2.915, 4.239, 11.432], [0.393, 7.737, 11.931], [6.797, 5.94, 13.913], [2.251, 6.115, 13.125], [10.147, 5.271, 15.311], [6.255, 4.837, 12.798], [5.242, 8.067, 8.979], [7.776, 3.322, 10.458], [9.915, 3.731, 15.042], [3.756, 8.474, 9.55], [8.5, 3.417, 5.436], [6.584, 8.789, 8.356], [6.966, 0.335, 14.286], [10.186, 6.152, 13.845], [1.533, 9.385, 7.376], [3.312, 3.668, 7.669], [7.314, 9.8, 9.405], [6.966, 3.34, 12.926], [0.505, 9.265, 9.768], [5.182, 1.82, 8.111], [0.137, 10.44, 15.338], [0.996, 2.488, 11.847], [3.117, 4.637, 13.012], [1.046, 8.33, 8.554], [0.408, 8.981, 14.759], [8.459, 9.711, 22.029], [4.961, 0.646, 23.556], [6.662, 6.82, 17.74], [1.414, 0.199, 18.393], [1.459, 9.399, 19.959], [4.871, 5.631, 17.881], [8.425, 9.475, 19.865], [4.889, 9.443, 19.851], [10.414, 2.908, 19.454], [10.206, 5.579, 21.748], [1.454, 4.46, 22.033], [3.209, 0.323, 21.745], [3.207, 5.57, 21.738], [10.141, 6.314, 18.235], [10.209, 0.328, 21.737], [6.577, 4.279, 17.721], [1.466, 5.445, 18.167], [6.708, 7.046, 23.13], [1.456, 0.645, 23.558], [1.074, 5.67, 16.04], [4.742, 0.094, 18.023], [1.454, 3.087, 23.508], [3.249, 4.179, 17.806], [0.247, 3.778, 17.756], [4.953, 3.088, 23.511], [8.243, 5.625, 18.027], [3.206, 3.044, 21.551], [6.645, 9.55, 17.922], [6.648, 2.988, 19.292], [8.455, 5.899, 23.564], [3.092, 9.359, 17.924], [1.543, 4.236, 19.913], [3.066, 6.731, 17.744], [10.272, 9.161, 17.961], [10.207, 8.302, 21.551], [6.707, 8.3, 21.547], [6.618, 8.132, 19.394], [10.208, 7.049, 23.136], [4.958, 5.897, 23.553], [4.902, 6.902, 19.497], [10.209, 3.052, 21.55], [8.501, 4.008, 19.681], [3.208, 7.044, 23.126], [3.208, 8.296, 21.542], [10.209, 1.795, 23.131], [6.709, 0.327, 21.74], [6.708, 1.793, 23.135], [3.31, 2.838, 19.368], [10.019, 1.156, 18.607], [8.459, 0.645, 23.557], [1.458, 9.71, 22.029], [3.208, 1.793, 23.136], [10.172, 7.91, 19.499], [4.97, 4.221, 19.808], [8.457, 8.34, 23.503], [3.154, 8.016, 19.445], [4.957, 8.338, 23.5], [8.46, 3.087, 23.505], [4.957, 4.456, 22.032], [6.708, 5.575, 21.741], [8.458, 4.462, 22.035], [3.116, 1.415, 17.868], [7.479, 1.684, 17.986], [8.282, 6.925, 19.651], [1.46, 8.339, 23.502], [4.959, 9.71, 22.029], [5.087, 1.674, 19.345], [8.528, 10.439, 17.995], [1.46, 5.898, 23.559], [1.597, 1.722, 19.777], [6.703, 3.048, 21.554], [1.487, 6.893, 19.714], [1.698, 2.827, 15.918], [8.834, 5.95, 16.054], [8.016, 2.258, 15.278], [1.238, 0.434, 16.383], [4.684, 7.322, 13.291], [4.915, 0.017, 16.02], [2.434, 7.679, 15.506], [8.687, 8.085, 14.585]]}, "structure_after_r2SCAN": {"cell_angstrom": [10.5, 10.5, 29.0], "elements": "O O Si O Si Si Si O O O O Si O O O O O O O Si O Si O Si O Si Si O O Si O Si O O O O O Si O O Si O Si Si O O Si O O O O Si Si O O O Si O Si O O O O O O O O Si O Si Si O Hf O O Hf O Hf O O Hf O Hf O O O O O Hf Hf O O Hf O O O O Hf O O Hf O O O O O O O Hf Hf O O O O Hf O Hf O Hf Hf O O Hf Hf Hf O O Hf O O Hf O Hf O O O O Hf O Hf O O O O Sr O Sr O O O Sr Sr", "tags": "01110001101101101001010101101101101111000100010111111011000110001001110122111111122221211221121121211211112212212122222112221121222221112211212111111111", "positions_angstrom": [[1.367, 3.552, 9.467], [0.545, 5.136, 11.467], [7.02, 4.675, 9.922], [5.035, 6.337, 15.785], [2.68, 0.043, 7.672], [1.785, 3.06, 7.971], [7.221, 2.867, 6.356], [4.734, 9.936, 13.48], [8.862, 9.326, 11.469], [1.906, 1.447, 7.904], [6.35, 8.919, 11.706], [4.887, 8.744, 12.383], [5.672, 4.278, 9.059], [9.364, 0.126, 15.96], [4.811, 4.778, 13.194], [3.459, 10.0, 9.018], [6.439, 8.471, 14.908], [0.466, 3.497, 7.046], [2.461, 7.602, 8.998], [0.213, 1.48, 12.591], [6.526, 1.433, 5.955], [0.826, 6.33, 12.548], [8.234, 2.994, 7.708], [7.414, 9.928, 11.022], [9.153, 5.465, 6.978], [5.786, 6.999, 14.555], [7.766, 2.406, 11.761], [6.089, 9.77, 7.189], [7.101, 0.985, 11.357], [5.951, 10.113, 14.64], [8.081, 5.749, 9.296], [10.48, 9.202, 11.287], [2.553, 3.734, 13.901], [5.876, 3.805, 6.569], [0.392, 1.273, 14.18], [0.552, 10.524, 11.978], [6.51, 5.409, 11.282], [1.504, 3.872, 11.027], [10.291, 7.312, 8.291], [7.688, 7.738, 7.766], [4.943, 3.433, 7.88], [9.191, 2.025, 12.398], [8.811, 6.591, 8.099], [9.366, 3.856, 6.826], [3.839, 0.305, 6.524], [3.811, 8.56, 11.177], [5.399, 0.698, 6.921], [3.023, 4.317, 11.351], [0.453, 7.788, 11.924], [6.93, 6.014, 13.849], [2.394, 6.229, 13.02], [10.391, 5.352, 15.314], [6.344, 4.883, 12.793], [5.242, 8.067, 8.979], [7.798, 3.338, 10.438], [10.144, 3.807, 15.086], [3.756, 8.474, 9.55], [8.5, 3.417, 5.436], [6.584, 8.789, 8.356], [7.236, 0.372, 14.143], [10.359, 6.21, 13.848], [1.533, 9.385, 7.376], [3.312, 3.668, 7.669], [7.314, 9.8, 9.405], [7.054, 3.385, 12.916], [0.505, 9.265, 9.768], [5.182, 1.82, 8.111], [0.378, 10.538, 15.302], [1.131, 2.523, 11.816], [3.217, 4.739, 12.932], [1.046, 8.33, 8.554], [0.641, 9.076, 14.722], [8.786, 9.873, 21.991], [5.288, 0.808, 23.518], [6.97, 6.958, 17.72], [1.734, 0.346, 18.338], [1.788, 9.56, 19.91], [5.177, 5.77, 17.877], [8.752, 9.631, 19.832], [5.206, 9.608, 19.803], [10.732, 3.045, 19.423], [10.534, 5.741, 21.71], [1.782, 4.622, 21.995], [3.536, 0.485, 21.707], [3.535, 5.732, 21.7], [10.45, 6.458, 18.218], [10.536, 0.49, 21.699], [6.876, 4.414, 17.702], [1.774, 5.597, 18.145], [7.036, 7.208, 23.092], [1.784, 0.807, 23.52], [1.328, 5.79, 16.0], [5.066, 0.248, 17.979], [1.782, 3.249, 23.469], [3.556, 4.322, 17.769], [0.575, 3.913, 17.732], [5.281, 3.25, 23.473], [8.55, 5.754, 18.042], [3.534, 3.206, 21.513], [6.966, 9.687, 17.881], [6.955, 3.138, 19.268], [8.783, 6.06, 23.526], [3.423, 9.512, 17.86], [1.856, 4.386, 19.875], [3.364, 6.882, 17.717], [10.596, 9.294, 17.924], [10.535, 8.463, 21.512], [7.035, 8.462, 21.508], [6.928, 8.278, 19.361], [10.536, 7.211, 23.097], [5.285, 6.059, 23.514], [5.208, 7.061, 19.473], [10.536, 3.214, 21.512], [8.818, 4.162, 19.645], [3.536, 7.205, 23.088], [3.535, 8.458, 21.504], [10.537, 1.957, 23.093], [7.037, 0.489, 21.701], [7.036, 1.955, 23.097], [3.617, 2.987, 19.328], [10.341, 1.306, 18.547], [8.787, 0.807, 23.519], [1.785, 9.872, 21.99], [3.536, 1.955, 23.097], [10.492, 8.056, 19.473], [5.28, 4.379, 19.773], [8.785, 8.502, 23.465], [3.465, 8.177, 19.406], [5.285, 8.5, 23.462], [8.787, 3.249, 23.467], [5.285, 4.617, 21.994], [7.036, 5.736, 21.703], [8.786, 4.624, 21.997], [3.422, 1.564, 17.814], [7.792, 1.822, 17.981], [8.595, 7.079, 19.634], [1.788, 8.501, 23.463], [5.287, 9.871, 21.991], [5.392, 1.835, 19.287], [8.844, 10.582, 17.985], [1.788, 6.06, 23.521], [1.913, 1.865, 19.73], [7.03, 3.21, 21.516], [1.804, 7.044, 19.691], [1.995, 2.942, 15.909], [9.1, 6.052, 16.066], [8.253, 2.314, 15.253], [1.51, 0.547, 16.309], [4.77, 7.416, 13.326], [5.268, 0.212, 15.964], [2.671, 7.806, 15.477], [8.904, 8.174, 14.692]]}, "run_times": ["melt and quench of 2 cells with the learned potential PET-MAD, 64 runs (152 atoms): 2,214 to 6,472 s each on 4 vCPUs (AMD EPYC, Intel Xeon).", "r²SCAN relaxation, 128 runs (152 atoms): 79 to 532 s each on 16 vCPUs (AMD EPYC, Intel Xeon).", "HSE06 single point, 4 runs (152 atoms): 392 to 471 s each on 16 vCPUs (AMD EPYC)."]}